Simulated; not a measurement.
{"material": "amorphous Al₂Mg₂O₅ on monolayer MoSe₂", "family": "amorphous insulators on monolayer channels", "design": {"channel": "MoSe2", "host": "Mg", "guest": "Al", "share": 0.5, "nitrogen": 0}, "what": "one periodic stack of amorphous Al₂Mg₂O₅ and monolayer MoSe₂, with two interfaces", "formula": "Al34Mg34Mo12H8O89Se24", "method": "A stack is periodic, with one perfect trigonal prismatic sheet of 12 formula units between the two faces of a film of the insulator. The film was melted and quenched alone by the learned potential PET-MAD, with every mass set to 25 u, and four hydrogens on each face, which extra anions balance (two H₂O in an oxide). Restraints kept it within 21 Å, the anions apart, and each hydrogen on an anion near its face. That potential, with D3's dispersion, laid the sheet on the film and set the stack's height. Then r²SCAN+rVV10 relaxed its atoms for up to about eight steps at Γ, and r²SCAN at one other k-point lined up the sheet and the film's middle by the potentials at their atoms. The insulator's edges are medians over 6 cells of the glass alone, which PET-MAD quenched and r²SCAN relaxed. They are from PBE0 with 1/ε∞ of exact exchange, in one snapshot of PET-MAD's zero-point and 300 K vibrations. The sheet is cut from the 2H crystal, as r²SCAN+rVV10 relaxes that. Its edges are the free sheet's in HSE06, each moved as spin–orbit coupling moves r²SCAN's. The code is our DFT code, but for the crystal, the spin–orbit shifts and the glass's ε∞, which are VASP's.", "check_against_measurements": {"summary": "This method failed its check, against 20 barriers for holes by photoemission on MoS₂ and WS₂ of one or more layers. A change of insulator was 1.31 eV off (root mean square), where 0.5 was allowed and predicting no change gives 1.28. The values were 1.0 eV off, and the worst, one each of TiO₂ and ZnO, 2.5 eV. Three changes of channel on silica were 0.95 eV off, against 0.57. Six conduction edges by internal photoemission were from 0.4 eV too low to 1.4 eV too high. These figures are from before hydrogen was tethered to the anions in the melt. The channel's gap, which the barrier for electrons subtracts, is unchecked, as are the density, the permittivity and the bonds.", "properties": {}}, "caveats": ["The barriers rest on the dipoles of the film's faces, which the potential and the assumed amount of hydrogen set, and the standard errors leave that out. The potential feels no long-range field, and nothing keeps a film unpolarised. So a stack's barriers are for the film's middle, between faces whose own can differ by 2 eV. An insulator that is grown on a sheet may meet it quite differently, and its screening of the sheet's gap isn't included.", "A stack has a gap if r²SCAN gives it over 0.3 eV at its one k-point. The others are averaged in, and the mean is unsound if they are the majority.", "By our own rule, a cell is partly crystallised if its cations' strongest Bragg peak is over half a perfect crystal's. Glassy ones have 0.15 to 0.4 of it, and some lie between.", "The hybrid's gaps of these glasses can miss those of real films by about 2 eV either way. Silica's is 9.9 eV against a measured 8.9 (Afanas'ev and Stesmans, 2000).", "The quick quench leaves defects in some films, such as molecules of water, or silicon with under four anions."], "this_stack": {"electron_barrier_ev": 2.126, "hole_barrier_ev": 2.669, "r2scan_gap_at_one_k_point_ev": 1.942}, "mean_of_all_stacks": {"electron_barrier_ev": 2.383, "hole_barrier_ev": 2.412, "percent_with_a_gap": 100.0}, "partly_crystallised": false, "strongest_bragg_peak_of_the_cations": 0.219, "closest_pair_across_without_hydrogen": {"atoms": "Se–O", "angstrom": 2.91}, "hydrogens_on_no_anion": 0, "oxygens_with_two_or_more_hydrogens": 0, "quench_ps": 14.4, "structure_from_learned_potential": {"lattice_angstrom": [[11.46, 0.0, 0.0], [-5.73, 9.924, 0.0], [0.0, 0.0, 25.759]], "sites_fractional": [["Mo", 0.1734, 0.6897, 0.0607], ["Se", 0.8401, 0.3566, 0.996], ["Se", 0.8419, 0.3572, 0.1247], ["Mo", 0.3418, 0.026, 0.0603], ["Se", 0.0079, 0.6903, 0.9961], ["Se", 0.008, 0.6898, 0.125], ["Mo", 0.1736, 0.1906, 0.0605], ["Se", 0.8407, 0.8569, 0.9966], ["Se", 0.8417, 0.8573, 0.1253], ["Mo", 0.3413, 0.5236, 0.0603], ["Se", 0.0068, 0.1884, 0.9956], ["Se", 0.0079, 0.1912, 0.1247], ["Mo", 0.5099, 0.8594, 0.062], ["Se", 0.1742, 0.5237, 0.9958], ["Se", 0.1717, 0.5206, 0.123], ["Mo", 0.5087, 0.3582, 0.0606], ["Se", 0.1733, 0.0238, 0.9966], ["Se", 0.1745, 0.0242, 0.1247], ["Mo", 0.6755, 0.6907, 0.0613], ["Se", 0.341, 0.3562, 0.9963], ["Se", 0.3411, 0.3574, 0.1245], ["Mo", 0.8417, 0.024, 0.0609], ["Se", 0.5108, 0.6947, 0.9982], ["Se", 0.5068, 0.6898, 0.1254], ["Mo", 0.6753, 0.1911, 0.0607], ["Se", 0.3426, 0.8567, 0.9979], ["Se", 0.3402, 0.8591, 0.1244], ["Mo", 0.8412, 0.5237, 0.0605], ["Se", 0.5094, 0.1926, 0.9964], ["Se", 0.5082, 0.1913, 0.125], ["Mo", 0.0072, 0.8565, 0.0607], ["Se", 0.6748, 0.5251, 0.9964], ["Se", 0.6749, 0.5233, 0.1251], ["Mo", 0.0063, 0.3548, 0.0595], ["Se", 0.6752, 0.024, 0.9968], ["Se", 0.6762, 0.026, 0.1259], ["O", 0.7731, 0.4031, 0.7675], ["Al", 0.3039, 0.7454, 0.5135], ["O", 0.5488, 0.8196, 0.6868], ["O", 0.3286, 0.3102, 0.8384], ["O", 0.2678, 0.0788, 0.7121], ["O", 0.2317, 0.5209, 0.6349], ["O", 0.3251, 0.6729, 0.3234], ["O", 0.2892, 0.4192, 0.7452], ["O", 0.5825, 0.6814, 0.3085], ["Mg", 0.4312, 0.7309, 0.8589], ["O", 0.8159, 0.3035, 0.6583], ["O", 0.5714, 0.5791, 0.5704], ["O", 0.3588, 0.1284, 0.5024], ["Al", 0.7251, 0.6561, 0.8121], ["O", 0.1623, 0.2939, 0.4691], ["Al", 0.7498, 0.3626, 0.4945], ["Mg", 0.756, 0.9808, 0.3916], ["Mg", 0.1631, 0.5285, 0.2682], ["Al", 0.9358, 0.2615, 0.8363], ["Mg", 0.3742, 0.0057, 0.5901], ["Al", 0.1946, 0.3035, 0.7956], ["Mg", 0.7449, 0.2433, 0.7257], ["Mg", 0.3859, 0.2405, 0.6746], ["Al", 0.6202, 0.5796, 0.6351], ["O", 0.8426, 0.4112, 0.3668], ["Al", 0.6012, 0.1029, 0.3076], ["Al", 0.0788, 0.1185, 0.4862], ["Al", 0.5085, 0.7787, 0.3243], ["Mg", 0.1686, 0.8895, 0.6865], ["O", 0.7679, 0.7431, 0.645], ["O", 0.521, 0.0028, 0.6292], ["Mg", 0.6338, 0.5572, 0.4592], ["O", 0.3556, 0.7449, 0.4497], ["O", 0.8837, 0.6618, 0.8053], ["Mg", 0.2226, 0.6583, 0.392], ["Al", 0.4583, 0.4802, 0.8484], ["O", 0.1737, 0.7994, 0.5117], ["O", 0.886, 0.2698, 0.4723], ["O", 0.5037, 0.3365, 0.737], ["O", 0.3166, 0.359, 0.5564], ["Al", 0.8854, 0.5566, 0.4033], ["O", 0.1943, 0.0665, 0.3471], ["Mg", 0.5111, 0.9584, 0.4173], ["O", 0.6717, 0.4646, 0.6403], ["Mg", 0.8551, 0.4919, 0.6443], ["O", 0.878, 0.1074, 0.8658], ["Al", 0.8005, 0.099, 0.4981], ["O", 0.3514, 0.0119, 0.898], ["O", 0.5179, 0.1932, 0.82], ["O", 0.286, 0.4639, 0.2463], ["O", 0.0485, 0.6773, 0.3802], ["Al", 0.0678, 0.3931, 0.4714], ["Al", 0.2798, 0.4314, 0.6771], ["O", 0.7649, 0.6093, 0.4026], ["O", 0.1342, 0.5287, 0.517], ["O", 0.8822, 0.5124, 0.47], ["O", 0.4799, 0.381, 0.2947], ["Mg", 0.2367, 0.9504, 0.4612], ["Mg", 0.446, 0.6911, 0.6242], ["Mg", 0.3843, 0.1833, 0.8675], ["O", 0.3038, 0.8347, 0.7029], ["O", 0.6855, 0.7398, 0.4794], ["Mg", 0.4166, 0.506, 0.3013], ["O", 0.4245, 0.794, 0.7856], ["O", 0.9969, 0.5536, 0.2781], ["Mg", 0.1308, 0.2529, 0.5928], ["O", 0.6714, 0.0873, 0.3673], ["Al", 0.8515, 0.7333, 0.7034], ["O", 0.9986, 0.8798, 0.7254], ["O", 0.248, 0.7174, 0.8726], ["O", 0.0924, 0.0009, 0.4457], ["O", 0.6334, 0.2285, 0.4529], ["O", 0.3809, 0.6563, 0.5498], ["Mg", 0.7341, 0.7605, 0.5524], ["Mg", 0.6034, 0.3594, 0.5794], ["O", 0.4269, 0.2087, 0.6015], ["O", 0.7613, 0.3438, 0.5606], ["O", 0.8045, 0.8173, 0.8432], ["O", 0.5704, 0.8274, 0.3861], ["O", 0.7453, 0.1052, 0.5622], ["Al", 0.3195, 0.3794, 0.429], ["Al", 0.2342, 0.8612, 0.865], ["Al", 0.0443, 0.0303, 0.3797], ["O", 0.4329, 0.9107, 0.5386], ["O", 0.1179, 0.4561, 0.4088], ["O", 0.5959, 0.9037, 0.8676], ["O", 0.1139, 0.3704, 0.8325], ["O", 0.6618, 0.9843, 0.4639], ["O", 0.9179, 0.6238, 0.7005], ["O", 0.2, 0.8426, 0.3004], ["O", 0.2579, 0.6806, 0.2173], ["Al", 0.0383, 0.7019, 0.3122], ["O", 0.9005, 0.7313, 0.2993], ["O", 0.9111, 0.7706, 0.5295], ["O", 0.007, 0.5707, 0.5958], ["O", 0.0056, 0.3159, 0.5826], ["Al", 0.1065, 0.4978, 0.5867], ["O", 0.8722, 0.8957, 0.3827], ["Mg", 0.1132, 0.5407, 0.8447], ["Mg", 0.9902, 0.8618, 0.8059], ["O", 0.4053, 0.558, 0.8941], ["Al", 0.7593, 0.9434, 0.8498], ["O", 0.0302, 0.3594, 0.3068], ["Al", 0.2899, 0.9828, 0.3416], ["Mg", 0.3368, 0.8172, 0.2681], ["O", 0.5565, 0.0667, 0.7363], ["O", 0.4476, 0.1109, 0.3175], ["Al", 0.5831, 0.9598, 0.5728], ["Mg", 0.3946, 0.0831, 0.7612], ["O", 0.0625, 0.1433, 0.7729], ["Al", 0.4934, 0.2481, 0.4638], ["O", 0.2803, 0.3794, 0.362], ["Al", 0.4818, 0.9303, 0.691], ["O", 0.614, 0.4777, 0.8357], ["Mg", 0.5736, 0.9912, 0.8041], ["O", 0.2157, 0.2614, 0.6589], ["O", 0.4356, 0.5227, 0.4658], ["Al", 0.3164, 0.2047, 0.5536], ["O", 0.6023, 0.3957, 0.5025], ["O", 0.2613, 0.907, 0.7988], ["Al", 0.9245, 0.5665, 0.7638], ["O", 0.5201, 0.6194, 0.8063], ["O", 0.1003, 0.6195, 0.7769], ["O", 0.9245, 0.4012, 0.8635], ["Mg", 0.5325, 0.7515, 0.4554], ["O", 0.907, 0.0332, 0.4943], ["O", 0.7327, 0.9545, 0.7789], ["Mg", 0.737, 0.9013, 0.655], ["Mg", 0.7724, 0.2479, 0.405], ["Mg", 0.4975, 0.5033, 0.7407], ["Al", 0.8883, 0.0882, 0.7517], ["Al", 0.2644, 0.768, 0.7667], ["O", 0.7004, 0.6725, 0.7425], ["Mg", 0.993, 0.6393, 0.526], ["O", 0.3385, 0.9535, 0.4025], ["O", 0.4149, 0.2969, 0.4183], ["Al", 0.6093, 0.3524, 0.7897], ["Al", 0.1032, 0.3327, 0.3609], ["Mg", 0.8757, 0.8407, 0.4597], ["Al", 0.8866, 0.3837, 0.3029], ["O", 0.7353, 0.2488, 0.2798], ["Al", 0.418, 0.5265, 0.5354], ["O", 0.09, 0.8805, 0.8716], ["Al", 0.833, 0.2617, 0.5958], ["Mg", 0.7517, 0.7184, 0.3453], ["O", 0.868, 0.223, 0.7723], ["Mg", 0.0813, 0.8971, 0.5589], ["Mg", 0.3752, 0.2423, 0.3425], ["O", 0.4651, 0.539, 0.6676], ["O", 0.637, 0.846, 0.5887], ["O", 0.8976, 0.0488, 0.6868], ["O", 0.1941, 0.9335, 0.6151], ["O", 0.0083, 0.1628, 0.3811], ["Mg", 0.0958, 0.0839, 0.704], ["O", 0.5248, 0.9234, 0.2882], ["Mg", 0.5796, 0.7735, 0.757], ["O", 0.1356, 0.1044, 0.55], ["H", 0.5511, 0.3768, 0.277], ["H", 0.8724, 0.7094, 0.2637], ["H", 0.3199, 0.6546, 0.2038], ["H", 0.2577, 0.3793, 0.2295], ["H", 0.3561, 0.5144, 0.9252], ["H", 0.4267, 0.015, 0.9158], ["H", 0.0362, 0.8601, 0.9026], ["H", 0.8436, 0.4028, 0.8709]]}, "structure_after_r2scan": {"lattice_angstrom": [[11.46, 0.0, 0.0], [-5.73, 9.924, 0.0], [0.0, 0.0, 25.759]], "sites_fractional": [["Mo", 0.1108, 0.702, 0.0599], ["Se", 0.7784, 0.3711, 0.9931], ["Se", 0.7781, 0.37, 0.1225], ["Mo", 0.2781, 0.0384, 0.0578], ["Se", 0.9463, 0.7034, 0.9943], ["Se", 0.9438, 0.7037, 0.1234], ["Mo", 0.11, 0.2027, 0.058], ["Se", 0.7791, 0.8713, 0.9928], ["Se", 0.7788, 0.8714, 0.1223], ["Mo", 0.2781, 0.5384, 0.0586], ["Se", 0.9444, 0.2037, 0.993], ["Se", 0.9442, 0.2033, 0.1226], ["Mo", 0.4455, 0.8727, 0.0592], ["Se", 0.1115, 0.5377, 0.9938], ["Se", 0.1092, 0.5336, 0.1232], ["Mo", 0.4459, 0.3717, 0.0579], ["Se", 0.1115, 0.0374, 0.9932], ["Se", 0.1116, 0.0374, 0.1227], ["Mo", 0.6129, 0.7047, 0.0576], ["Se", 0.2766, 0.37, 0.9947], ["Se", 0.2779, 0.37, 0.1222], ["Mo", 0.778, 0.0377, 0.0576], ["Se", 0.4454, 0.7085, 0.9945], ["Se", 0.4478, 0.7051, 0.1224], ["Mo", 0.6116, 0.2048, 0.0575], ["Se", 0.2755, 0.8673, 0.9959], ["Se", 0.2781, 0.8724, 0.1236], ["Mo", 0.7784, 0.5371, 0.0583], ["Se", 0.4443, 0.2062, 0.9922], ["Se", 0.4454, 0.2048, 0.1223], ["Mo", 0.9453, 0.8708, 0.058], ["Se", 0.6136, 0.5381, 0.9936], ["Se", 0.6119, 0.5377, 0.1227], ["Mo", 0.9443, 0.3695, 0.0576], ["Se", 0.6109, 0.0375, 0.9935], ["Se", 0.6133, 0.0401, 0.1229], ["O", 0.7936, 0.4, 0.7696], ["Al", 0.322, 0.7509, 0.5137], ["O", 0.5662, 0.8155, 0.6898], ["O", 0.3502, 0.306, 0.8411], ["O", 0.2874, 0.0761, 0.7144], ["O", 0.2425, 0.5091, 0.6347], ["O", 0.3336, 0.6744, 0.3218], ["O", 0.2986, 0.4049, 0.7456], ["O", 0.5897, 0.6775, 0.3057], ["Mg", 0.4487, 0.7231, 0.8606], ["O", 0.8292, 0.2998, 0.6587], ["O", 0.5794, 0.5849, 0.5728], ["O", 0.3705, 0.1301, 0.5008], ["Al", 0.7622, 0.6564, 0.8158], ["O", 0.1733, 0.2925, 0.4681], ["Al", 0.7646, 0.3605, 0.4937], ["Mg", 0.7675, 0.9811, 0.3896], ["Mg", 0.1696, 0.5309, 0.2688], ["Al", 0.9545, 0.2529, 0.8403], ["Mg", 0.3871, 0.0015, 0.5929], ["Al", 0.2124, 0.2953, 0.798], ["Mg", 0.7666, 0.2394, 0.7276], ["Mg", 0.4027, 0.2374, 0.6756], ["Al", 0.6328, 0.575, 0.6358], ["O", 0.8513, 0.4068, 0.3662], ["Al", 0.6087, 0.1001, 0.3057], ["Al", 0.0915, 0.1185, 0.4873], ["Al", 0.5183, 0.777, 0.3219], ["Mg", 0.187, 0.8874, 0.6879], ["O", 0.7791, 0.7368, 0.6494], ["O", 0.5343, 0.9981, 0.6322], ["Mg", 0.6467, 0.5554, 0.4588], ["O", 0.3716, 0.7484, 0.4494], ["O", 0.9181, 0.6633, 0.8079], ["Mg", 0.2331, 0.6595, 0.3922], ["Al", 0.4775, 0.4786, 0.8486], ["O", 0.1891, 0.8, 0.5118], ["O", 0.8954, 0.2694, 0.472], ["O", 0.5233, 0.3358, 0.7383], ["O", 0.3316, 0.3576, 0.5561], ["Al", 0.8925, 0.5531, 0.4019], ["O", 0.2027, 0.0652, 0.3469], ["Mg", 0.5189, 0.9532, 0.4157], ["O", 0.6852, 0.4607, 0.6386], ["Mg", 0.8693, 0.4894, 0.6446], ["O", 0.8954, 0.0992, 0.8704], ["Al", 0.8113, 0.0976, 0.4975], ["O", 0.3871, 0.006, 0.8966], ["O", 0.5387, 0.1947, 0.8223], ["O", 0.2926, 0.469, 0.2446], ["O", 0.055, 0.6754, 0.3786], ["Al", 0.0778, 0.3909, 0.4706], ["Al", 0.293, 0.4247, 0.6781], ["O", 0.7689, 0.6015, 0.3997], ["O", 0.1416, 0.5234, 0.5164], ["O", 0.8923, 0.5134, 0.469], ["O", 0.4776, 0.3721, 0.2898], ["Mg", 0.2481, 0.9513, 0.4608], ["Mg", 0.4657, 0.6881, 0.6238], ["Mg", 0.4104, 0.1825, 0.8726], ["O", 0.3216, 0.8326, 0.7051], ["O", 0.698, 0.7378, 0.479], ["Mg", 0.4232, 0.5035, 0.2994], ["O", 0.4435, 0.7993, 0.7889], ["O", 0.0018, 0.5514, 0.2774], ["Mg", 0.1473, 0.2546, 0.5935], ["O", 0.6775, 0.0841, 0.3654], ["Al", 0.8671, 0.7298, 0.7064], ["O", 0.0187, 0.8753, 0.7267], ["O", 0.2649, 0.7085, 0.8754], ["O", 0.1027, 0.0015, 0.4456], ["O", 0.6447, 0.2295, 0.4519], ["O", 0.3892, 0.655, 0.5504], ["Mg", 0.7458, 0.7603, 0.5521], ["Mg", 0.6169, 0.3508, 0.5794], ["O", 0.4393, 0.2028, 0.6015], ["O", 0.7764, 0.3415, 0.5598], ["O", 0.8248, 0.8093, 0.8496], ["O", 0.583, 0.8244, 0.3835], ["O", 0.7565, 0.1032, 0.5617], ["Al", 0.331, 0.3796, 0.4283], ["Al", 0.2554, 0.8548, 0.8678], ["Al", 0.0534, 0.0303, 0.3798], ["O", 0.4493, 0.9129, 0.5401], ["O", 0.1277, 0.4558, 0.408], ["O", 0.6141, 0.8967, 0.8717], ["O", 0.1326, 0.3624, 0.8358], ["O", 0.6763, 0.9854, 0.461], ["O", 0.9304, 0.6176, 0.7023], ["O", 0.2064, 0.8417, 0.2987], ["O", 0.2573, 0.6814, 0.215], ["Al", 0.0448, 0.7011, 0.3108], ["O", 0.9074, 0.7308, 0.2973], ["O", 0.9234, 0.7704, 0.5302], ["O", 0.022, 0.5689, 0.5965], ["O", 0.0179, 0.3117, 0.5823], ["Al", 0.1202, 0.4946, 0.5862], ["O", 0.8829, 0.8936, 0.3826], ["Mg", 0.129, 0.5323, 0.8462], ["Mg", 0.0344, 0.864, 0.8061], ["O", 0.4379, 0.5565, 0.8989], ["Al", 0.7779, 0.9342, 0.8544], ["O", 0.0391, 0.3586, 0.3059], ["Al", 0.2967, 0.9803, 0.3407], ["Mg", 0.3444, 0.8167, 0.2667], ["O", 0.5763, 0.0632, 0.7393], ["O", 0.4544, 0.107, 0.3161], ["Al", 0.5975, 0.9593, 0.5752], ["Mg", 0.4132, 0.0798, 0.7639], ["O", 0.08, 0.1331, 0.7764], ["Al", 0.5063, 0.2509, 0.4633], ["O", 0.2892, 0.3789, 0.3614], ["Al", 0.4997, 0.9262, 0.694], ["O", 0.6366, 0.4829, 0.8357], ["Mg", 0.5987, 0.9892, 0.807], ["O", 0.2316, 0.2548, 0.659], ["O", 0.4466, 0.5226, 0.4656], ["Al", 0.3303, 0.2032, 0.5537], ["O", 0.6143, 0.3953, 0.5032], ["O", 0.2643, 0.8964, 0.8006], ["Al", 0.9457, 0.5617, 0.7645], ["O", 0.5103, 0.6059, 0.8046], ["O", 0.1202, 0.6103, 0.7774], ["O", 0.9425, 0.3916, 0.8681], ["Mg", 0.5461, 0.7495, 0.4534], ["O", 0.9197, 0.0338, 0.4956], ["O", 0.7514, 0.9459, 0.7836], ["Mg", 0.7525, 0.8971, 0.6572], ["Mg", 0.7803, 0.2427, 0.4039], ["Mg", 0.5099, 0.4987, 0.7428], ["Al", 0.9059, 0.0786, 0.7558], ["Al", 0.2813, 0.7637, 0.7683], ["O", 0.7219, 0.6718, 0.7491], ["Mg", 0.0085, 0.6361, 0.5257], ["O", 0.3445, 0.9475, 0.4011], ["O", 0.4287, 0.2997, 0.4169], ["Al", 0.6293, 0.3522, 0.7905], ["Al", 0.1116, 0.3318, 0.3604], ["Mg", 0.8891, 0.8443, 0.4608], ["Al", 0.8943, 0.3813, 0.3021], ["O", 0.7438, 0.2461, 0.278], ["Al", 0.428, 0.526, 0.5353], ["O", 0.1166, 0.8816, 0.8776], ["Al", 0.8465, 0.259, 0.5957], ["Mg", 0.7594, 0.7169, 0.3445], ["O", 0.8845, 0.2135, 0.7764], ["Mg", 0.0937, 0.8949, 0.5603], ["Mg", 0.3854, 0.24, 0.3416], ["O", 0.4792, 0.534, 0.6699], ["O", 0.6526, 0.8464, 0.5908], ["O", 0.9127, 0.0419, 0.6904], ["O", 0.2064, 0.9299, 0.6166], ["O", 0.0144, 0.161, 0.3799], ["Mg", 0.114, 0.0808, 0.7051], ["O", 0.5345, 0.9213, 0.2855], ["Mg", 0.5961, 0.7679, 0.76], ["O", 0.1494, 0.1029, 0.5506], ["H", 0.5498, 0.3703, 0.2718], ["H", 0.8789, 0.7069, 0.2618], ["H", 0.3153, 0.6503, 0.2014], ["H", 0.2599, 0.3811, 0.23], ["H", 0.3705, 0.5022, 0.9243], ["H", 0.47, 0.0093, 0.907], ["H", 0.0507, 0.8485, 0.9052], ["H", 0.861, 0.3911, 0.877]]}, "definitions": "The barrier for holes is the channel's valence edge less the insulator's, and that for electrons is the insulator's conduction edge less the channel's. By our own rule, the glass's valence edge passes over one filled level for every 20 anions, which in oxides usually puts it 0.2 to 0.7 eV under the highest, and with nitrogen can put it further. Its conduction edge passes over up to as many empty levels that are spread over fewer than ten atoms.", "run_times": ["r²SCAN and HSE06 on the channel in our DFT code, 2 runs (3 to 12 atoms): 10 to 58 s each on 16 vCPUs (AMD EPYC).", "melt, quench and vibrations of the glass with PET-MAD, 6 runs (126 atoms): 1,269 to 2,663 s each on 4 vCPUs (AMD EPYC, Intel Xeon).", "r²SCAN relaxation of the glass in our DFT code, 6 runs (126 atoms): 90 to 244 s each on 16 vCPUs (AMD EPYC, Intel Xeon).", "levels of the glass in our DFT code, once with HSE06 and twice with dielectric-dependent PBE0, 6 runs (126 atoms): 185 to 324 s each on 16 vCPUs (AMD EPYC).", "melt and quench of the film with PET-MAD, 16 runs (165 atoms): 1,434 to 2,857 s each on 4 vCPUs (AMD EPYC, Intel Xeon).", "relaxation of the sheet on the film with PET-MAD and D3, 16 runs (201 atoms): 438 to 733 s each on 4 vCPUs (AMD EPYC, Intel Xeon).", "r²SCAN+rVV10 relaxation of the stack in our DFT code, 16 runs (201 atoms): 74 to 218 s each on 16 vCPUs (AMD EPYC, Intel Xeon)."]}